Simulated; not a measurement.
{"formula": "Au2ZnGa2", "space_group": "P6_3/mmc", "property": "relaxed structure and formation energy", "method": {"name": "r²SCAN", "program": "our DFT code", "known_error": "On alloys and other crystals with few anions or none in our tests, it missed measured formation enthalpies by 0.05 eV per atom and volumes by 1.5% on average. Its competing phases and elements may have used any of our builds. Put on one zero, their energies agreed within 0.13 meV per atom in nine of ten, but about one magnetic run in fifty ended in another state."}, "notes": ["A learned potential took the relaxation's first steps, and DFT finished it. No distortion of lower symmetry was looked for, except any that an order of spins or orbitals brings, so the crystal may be unstable against one.", "The values with spin–orbit coupling rest on a further run, with no atom moved. All the others leave it out. In our tests on six compounds, our DFT code and VASP differed by 0.01 eV per atom on average in the coupling's effect on the formation energy.", "The hull is built from a list of measured and predicted phases of these elements, in the same method. Most of those were relaxed by a learned potential and then loosely by DFT, which in a few left the potential's cell as it was.", "In our tests the cohesive energies of 22 transition metals missed by 0.4 eV per atom on average, and a compound carries its elements' errors in proportion.", "The states at the Fermi level are averaged over about 0.1 eV.", "The formation energy is relative to fcc Au, hcp Zn and α-Ga.", "Our list of phases has no other structure of this formula, so none was compared."], "structure": {"cell": {"a": 4.035, "c": 13.169}, "sites": [["Au", "4f", "1/3", "2/3", 0.1445], ["Zn", "2b", 0, 0, 0.25], ["Ga", "4f", "1/3", "2/3", 0.5601]], "relaxed_in": "r²SCAN", "before_relaxation": {"source": "a calculated one, made by putting other elements into a structure from the Materials Project or the Crystallography Open Database and relaxing it with the learned potential PET-OMat", "space_group": "P6_3/mmc", "cell": {"a": 4.143, "c": 13.154}, "sites": [["Au", "4f", "1/3", "2/3", 0.1437], ["Zn", "2b", 0, 0, 0.25], ["Ga", "4f", "1/3", "2/3", 0.5631]]}}, "values": {"formation_energy_eV_per_atom": -0.191, "energy_above_hull_meV_per_atom": 37, "cohesive_energy_eV_per_atom": 2.99, "band_gap_eV": 0.0, "states_at_fermi_level_per_eV_per_atom": 0.32, "unenhanced_sommerfeld_coefficient_mJ_per_K2_per_mol_of_atoms": 0.76, "density_g_per_cm3": 10.71, "volume_Å3_per_atom": 18.57, "magnetic_order": "none", "formation_energy_with_spin_orbit_eV_per_atom": -0.215, "band_gap_with_spin_orbit_eV": 0.0, "states_at_fermi_level_with_spin_orbit_per_eV_per_atom": 0.32, "dimensions_of_bonding": 3, "is_polar": false, "nearest_neighbours_Å": {"Au–Ga": 2.58, "Au–Zn": 2.71}, "neighbours": {"Au": "4 Ga (3 at 2.58 and 1 at 2.69 Å), 3 Zn at 2.71 Å and 1 Au at 2.78 Å", "Zn": "6 Au at 2.71 Å", "Ga": "4 Au (3 at 2.58 and 1 at 2.69 Å) and 3 Ga at 2.82 Å"}, "shortest_distances_of_other_pairs_Å": {"Zn–Ga": 3.42}, "lowest_mixture_of_other_formulas": [{"formula": "AuGa2", "space_group": "Fm-3m", "share_of_atoms": 0.6, "formation_energy_eV_per_atom": -0.225, "structure_is_from": "the Materials Project"}, {"formula": "AuZn", "space_group": "P2_13", "share_of_atoms": 0.4, "formation_energy_eV_per_atom": -0.232, "structure_is_by_analogy": true}], "energy_above_that_mixture_meV_per_atom": 37}, "notes_on_the_results": {"notes": ["The AuZn in the mixture lies 10 meV per atom below a measured form, which is in space group Pm-3m (COD 1510322).", "No lower state came from starting with parallel spins."]}, "run_times": {"relaxation_and_ground_state": ["The learned potential PET-MAD, first guess at the structure, which DFT may not use (10 atoms): 13 s on 4 vCPUs (AMD EPYC).", "Our DFT code, r²SCAN single point, 5 runs (10 atoms): from 5 s (243 k-points, light settings) to 20 s (576 k-points) on 4 vCPUs, summing to 61 s.", "Our DFT code, r²SCAN relaxation (10 atoms, 243 k-points, 5 steps): 8 s on 16 vCPUs (AMD EPYC).", "Our DFT code, r²SCAN relaxation (10 atoms, 576 k-points, 5 steps): 20 s on 4 vCPUs (AMD EPYC 9R45).", "Our DFT code, r²SCAN single point with band energies (10 atoms, 300 k-points, bands at 108 k-points): 22 s on 4 vCPUs (Intel Xeon Platinum 8375C).", "Our DFT code, r²SCAN single point with density of states (10 atoms, 147 k-points, 1,176-point k-mesh for the density of states): 13 s on 4 vCPUs (Intel Xeon 6975P-C).", "Our DFT code, r²SCAN+SOC single point with density of states (10 atoms, 147 k-points, 1,176-point k-mesh for the density of states): 13 s on 16 vCPUs (AMD EPYC).", "Together these used 14 vCPU-minutes."]}}